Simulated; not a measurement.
{"formula": "Ti4CoGa3", "space_group": "P4/mmm", "property": "Bader charges", "method": {"name": "r²SCAN, with Bader's analysis of the density", "program": "our DFT code", "known_error": "In our tests on over 100 crystals, our DFT code's and VASP's mean charges of an element differed by 0.01 e in the median, and by about 0.3 e at most, in perchlorates, where our DFT code's match a calculation with all the electrons."}, "notes": ["Sites are numbered by element in the order of the structure's list, and are given only where an element's atoms differ by 0.05 e or more.", "A Bader charge is not an oxidation state: in a salt it's usually smaller, and in an alloy it also counts how the atoms share the space.", "Our own script averages the atoms' charges, and gives any maximum of the density on a bond between two like atoms of a non-metal or metalloid to those atoms.", "Electrons between the atoms, as in an electride, count as an atom's unless the density has a maximum there.", "The remaining notes are on the crystal's structure and ground state.", "r²SCAN puts the magnetic metals Cr, Fe and Co too low in energy beside many of their compounds, so one that has been made can seem unstable, most of all where that element is among its competing phases.", "r²SCAN can give a metal moments that are too large, or that the real one lacks, and can choose the wrong order."], "caution": "The crystal's structure or ground state is in some doubt; see the notes after the results.", "values": {"mean_charges_e": {"Ti": 1.05, "Co": -1.3, "Ga": -0.97}, "charges_of_unlike_sites_e": {"Ti1": 1.14, "Ti2": 0.97}, "mean_basin_volumes_Å3": {"Ti": 11.4, "Co": 16.3, "Ga": 19.2}}, "structure": {"cell": {"a": 2.827, "c": 14.941}, "sites": [["Ti", "2g", 0, 0, 0.1075], ["Ti", "2g", 0, 0, 0.3684], ["Co", "1c", 0.5, 0.5, 0], ["Ga", "1d", 0.5, 0.5, 0.5], ["Ga", "2h", 0.5, 0.5, 0.239]], "relaxed_in": "r²SCAN", "starting_structure": "a calculated one from the Alexandria database"}, "ground_state": {"method": "r²SCAN", "program": "our DFT code", "energy_above_hull_meV_per_atom": 61, "magnetic_order": "antiferromagnetic", "kind_of_order_is_decided_in_this_method": false}, "notes_on_the_results": {"notes": ["The remaining notes are on the crystal's structure and ground state.", "The magnetic order is undecided, since the lowest states are too close to rank with confidence."]}, "run_times": {"this_property": ["Our DFT code, r²SCAN single point with Bader charges (16 atoms, 392 k-points, spin-polarised): 89 s on 16 vCPUs (AMD EPYC)."]}}